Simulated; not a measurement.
{"formula": "Ba5V3O12Cl", "space_group": "P6_3/m", "property": "lattice thermal conductivity", "of": {"temperature_K": 300}, "method": {"name": "the phonons' Boltzmann equation with three-phonon, four-phonon and isotope scattering, and wave-like tunnelling between branches, on forces from r²SCAN", "program": "The DFT code, phono3py 4.13 and FourPhonon 1.3, with our own scripts for the force constants", "known_error": "In our test of r²SCAN near 300 K on 7 crystals with such strongly damped phonons, it was typically a factor of 1.4 from the measured value, and mostly too low."}, "notes": ["The conductivity is a mean over directions, for the perfect lattice as it is at 0 K, whether or not that survives to this temperature.", "The force constants were fitted to the forces in 34 randomly displaced supercells, with Born charges found by perturbation theory with r²SCAN.", "The strongest bonds set the cubic forces' share, which says little of a loosely held atom.", "The carriers' medians are weighted by the heat that each mode carries, and that of the free path needn't be the product of the other two. These medians follow whichever modes still carry the heat, so more scattering can raise them.", "Branches are counted from the lowest at each wavevector.", "The phonons' mesh has 125 wavevectors, and a listed mode's share of the heat is that of all its equivalent wavevectors together. The modes nearest Γ also stand for the longer waves that the mesh misses, so their shares, and those of the lowest frequencies, depend on the mesh.", "Tunnelling between branches is in the conductivity, and is left out of the shares of the heat and of the medians.", "An element's sites are numbered in the order in which the structure lists them.", "Wavevectors q are in the reciprocal axes of the conventional cell.", "The remaining notes are on the crystal's structure and ground state.", "In our tests on thirteen oxides of pentavalent V, the gap in r²SCAN was from 13% narrower than the measured one to 30% wider, and more often wider."], "caution": "Some of these results are doubtful; see the notes after them.", "structure": {"cell": {"a": 10.58, "c": 7.756}, "sites": [["Ba", "4f", "1/3", "2/3", 0.0013], ["Ba", "6h", 0.0101, 0.257, 0.25], ["V", "6h", 0.4058, 0.3706, 0.25], ["O", "6h", 0.1518, 0.6722, 0.25], ["O", "6h", 0.5306, 0.1239, 0.25], ["O", "12i", 0.0964, 0.3558, 0.5742], ["Cl", "2b", 0, 0, 0]], "relaxed_in": "r²SCAN", "starting_structure": "a measured one from the Crystallography Open Database"}, "values": {"conductivity_W_per_m_K": 1.2, "conductivity_by_axis_W_per_m_K": {"a": 1.1, "b": 1.1, "c": 1.4}, "isotopically_pure_conductivity_W_per_m_K": 1.2, "conductivity_in_100_nm_grains_W_per_m_K": 0.95, "conductivity_by_axis_within_one_100_nm_grain_W_per_m_K": {"a": 0.87, "b": 0.87, "c": 1.1}, "frequency_below_which_heat_is_carried_in_100_nm_grains_cm-1": {"50%": 41, "90%": 130}, "percent_of_heat_by_the_lowest_three_branches_in_100_nm_grains": 74, "lattice_thermal_diffusivity_mm2_per_s": 0.63, "isochoric_heat_capacity_MJ_per_m3_K": 1.84, "heat_carriers": {"median_free_path_nm": 21, "median_speed_km_per_s": 2.3, "median_lifetime_ps": 7.7, "percent_of_heat_capacity_that_carries_half_the_heat": 0.48}, "frequency_below_which_heat_is_carried_cm-1": {"50%": 35, "90%": 100}, "percent_of_heat_by_frequency_cm-1": {"0 to 50": 69, "50 to 100": 21, "100 to 150": 3, "150 to 200": 2, "200 to 250": 0, "250 to 300": 0, "300 to 350": 0, "over 350": 5}, "percent_of_heat_by_branch": {"1": 27, "2": 26, "3": 27, "4": 1, "5": 1, "6": 1, "7 to 126": 17}, "modes_that_carry_the_most_heat": [{"branch": 3, "at": "q = (1/5, 0, 1/5)", "equivalent_wavevectors": 12, "frequency_cm-1": 52, "speed_km_per_s": 4.1, "lifetime_ps": 5.2, "percent_of_heat": 9.2}, {"branch": 3, "at": "q = (1/5, 0, 0)", "equivalent_wavevectors": 6, "frequency_cm-1": 31, "speed_km_per_s": 4.2, "lifetime_ps": 10, "percent_of_heat": 9.0}, {"branch": 1, "at": "q = (1/5, 0, 0)", "equivalent_wavevectors": 6, "frequency_cm-1": 18, "speed_km_per_s": 2.3, "lifetime_ps": 29, "percent_of_heat": 8.4}, {"branch": 2, "at": "q = (1/5, 0, 0)", "equivalent_wavevectors": 6, "frequency_cm-1": 18, "speed_km_per_s": 2.5, "lifetime_ps": 26, "percent_of_heat": 8.4}, {"branch": 3, "at": "q = (0, 0, 1/5)", "equivalent_wavevectors": 2, "frequency_cm-1": 43, "speed_km_per_s": 4.8, "lifetime_ps": 13, "percent_of_heat": 6.9}, {"branch": 1, "at": "q = (1/5, 0, 1/5)", "equivalent_wavevectors": 12, "frequency_cm-1": 27, "speed_km_per_s": 2.3, "lifetime_ps": 11, "percent_of_heat": 6.2}, {"branch": 2, "at": "q = (1/5, 0, 1/5)", "equivalent_wavevectors": 12, "frequency_cm-1": 28, "speed_km_per_s": 2.3, "lifetime_ps": 7.8, "percent_of_heat": 4.5}, {"branch": 1, "at": "q = (0, 0, 1/5)", "equivalent_wavevectors": 2, "frequency_cm-1": 21, "speed_km_per_s": 2.4, "lifetime_ps": 18, "percent_of_heat": 2.6}], "heat_capacity_weighted_anharmonic_linewidth_percent_of_frequency": 4.7, "cubic_forces_at_classical_thermal_displacements_percent_of_harmonic": 16, "four_phonon_percent_of_heat_carrying_phonons_scattering": 12, "tunnelling_percent_of_conductivity": 29}, "ground_state": {"method": "r²SCAN", "program": "dft", "energy_above_hull_meV_per_atom": 0, "magnetic_order": "none"}, "notes_on_the_results": {"notes": ["The conductivity would be 15% higher without four-phonon scattering, and unchanged in the relaxation-time approximation.", "Our own correction for the longest sound waves, which phono3py's mesh samples poorly, gives 17% of the conductivity.", "The grains' walls are taken to scatter every phonon. The conductivity in grains includes 0.34 W/(m K) of tunnelling, which was calculated again with the walls' scattering added to the modes' widths. The values by axis within one grain include tunnelling.", "Tunnelling isn't calculated again for the mean values without four-phonon scattering and with one isotope of each element, but is held at 0.34 W/(m K).", "By the fitted force constants, the lowest optical mode at Γ is 59 cm⁻¹, with 71% of its kinetic energy on Ba (52% on Ba1 and 19% on Ba2) and 22% on O (14% on O3); and the lowest mode of the waves that double the cell, at M, is 39 cm⁻¹, moving the atoms mostly perpendicular to c, with 69% of its kinetic energy on Ba (41% on Ba1 and 28% on Ba2), 18% on O and 13% on V. Under 40 cm⁻¹ the fit can be off by tens of cm⁻¹, and can hide a weak instability. A mode can be low because its atoms are heavy, so these shares needn't show which atom is held most loosely.", "At 300 K its phonons are strongly damped. Heat then also shifts their frequencies, which is left out, and can change the value by a third or more.", "A separate calculation of its harmonic spectrum, by frozen waves, found no imaginary mode at its own wavevectors."]}, "run_times": {"this_property": ["Drawing of randomly displaced supercells: 2 s on 4 vCPUs (AMD EPYC).", "r²SCAN single point, 38 runs: from 15 s (168 atoms, 1 k-point) to 48 s (210 atoms, 2 k-points) on 16 vCPUs (AMD EPYC), summing to 18 min.", "r²SCAN DFPT permittivity and Born charges with their ground state (42 atoms, 3×3×3 k-mesh, further k-points of its own for the field's response): 24 s on 16 vCPUs (AMD EPYC).", "phono3py and FourPhonon, phonon Boltzmann transport with three-phonon scattering and randomly sampled four-phonon processes, after a fit of force constants to given forces (42 atoms, 125 three-phonon q-points): 4.8 min on 16 vCPUs (AMD EPYC).", "Together these used 6.1 vCPU-hours."]}}